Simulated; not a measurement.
{"formula": "AgInTe2", "space_group": "Pna2_1", "property": "band gap", "method": {"name": "HSE06, without phonons or spin–orbit coupling, but for the values that name the coupling", "program": "dft", "known_error": "In our tests on 80 compounds of Cu or Ag, HSE06 missed the measured gap by 0.35 eV on average, and was usually too narrow."}, "notes": ["The change that spin–orbit coupling makes to the gap is from HSE06 made self-consistent with it."], "structure": {"cell": {"a": 7.846, "b": 9.11, "c": 7.488}, "sites": [["Ag", "4a", 0.0906, 0.1233, 0], ["In", "4a", 0.0777, 0.626, 0.0045], ["Te", "4a", 0.0786, 0.6299, 0.629], ["Te", "4a", 0.0852, 0.1206, 0.6298]], "relaxed_in": "r²SCAN+rVV10", "starting_structure": "a guess, made by putting other elements into another crystal's structure, and relaxing or resizing it with learned potentials"}, "values": {"band_gap_eV": 1.07, "gap_type": "direct", "valence_top_at": "Γ", "conduction_bottom_at": "Γ", "least_direct_gap_eV": 1.07, "band_gap_with_spin_orbit_eV": 0.82, "least_direct_gap_with_spin_orbit_eV": 0.82}, "measured": ["Measured on AgInTe2 (chalcopyrite, I-42d): band gap 0.96 eV.", "Measured on AgInTe2 (I-42d): band gap 1.04 eV.", "Measured on AgInTe2 (I-42d): band gap 1.03 eV.", "Measured on AgInTe2 (I-42d): smallest direct gap 1.12 eV (300 K, absorption)."], "ground_state": {"method": "r²SCAN+rVV10", "program": "dft", "energy_above_hull_meV_per_atom": 6, "band_gap_eV": 0.65, "band_gap_with_spin_orbit_eV": 0.45, "magnetic_order": "none"}, "notes_on_the_results": {"notes": ["The remaining notes are on the crystal's structure and ground state.", "The crystal lies 6 meV per atom above another structure of this formula, a measured one (COD 1509412) in space group I-42d."]}, "run_times": {"this_property": ["HSE06 single point with band energies (16 atoms, 36 k-points, bands at 2 k-points): 63 s on 32 vCPUs (AMD EPYC).", "HSE06 single point (16 atoms, 36 k-points): 2.8 min on 32 vCPUs (AMD EPYC).", "HSE06 single point (16 atoms, 8 k-points): 31 s on 16 vCPUs (AMD EPYC).", "HSE06+SOC single point (16 atoms, 8 k-points): 89 s on 32 vCPUs (AMD EPYC).", "Together these used 3.0 vCPU-hours."]}}